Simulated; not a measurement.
{"formula": "C4H6N2O4", "space_group": "P-1", "property": "electric field gradients and quadrupole couplings", "method": {"name": "r²SCAN+rVV10", "program": "dft", "known_error": "In our tests on 74 crystals, 83 quadrupole couplings of various elements lay typically 10% from the measured ones, and within 25% four times in five, though small ones can be far off."}, "notes": ["The gradients are for atoms at rest. Vzz is the tensor's principal value of largest size. A coupling is the size of eQVzz/h, for the isotope's tabulated quadrupole moment Q (Stone, IAEA, INDC(NDS)-0833, 2021). A site's number counts its element's sites in the structure's order.", "Our tests had no ²H, and no ¹⁴N in a molecule. Where water or a CH₃, NH₃ or NH₄ group turns, a measured coupling is an average, and can be far smaller.", "The remaining notes are on the crystal's structure and ground state.", "In a crystal of molecules, the gap in r²SCAN+rVV10 was typically 35 to 45% narrower than by G₀W₀ in our tests."], "caution": "Some of these results are doubtful; see the notes after them.", "structure": {"cell": {"a": 5.39, "b": 7, "c": 8.093, "alpha": 69.3, "beta": 87.58, "gamma": 73.84}, "sites": [["C", "2i", 0.0056, 0.3929, 0.249], ["C", "2i", 0.092, 0.5955, 0.2068], ["C", "2i", 0.3358, 0.7574, 0.5885], ["C", "2i", 0.382, 0.783, 0.0648], ["H", "2i", 0.0926, 0.9446, 0.7027], ["H", "2i", 0.2275, 0.9203, 0.9868], ["H", "2i", 0.268, 0.4776, 0.6064], ["H", "2i", 0.3402, 0.0472, 0.5906], ["H", "2i", 0.4313, 0.8045, 0.185], ["H", "2i", 0.4517, 0.2443, 0.0131], ["O", "2i", 0.0218, 0.2615, 0.7431], ["O", "2i", 0.1099, 0.2537, 0.1905], ["O", "2i", 0.2954, 0.5927, 0.1115], ["O", "2i", 0.4734, 0.277, 0.4996], ["N", "2i", 0.1986, 0.6047, 0.6466], ["N", "2i", 0.252, 0.928, 0.6328]], "relaxed_in": "r²SCAN+rVV10", "starting_structure": "a measured one from the Crystallography Open Database"}, "values": {"sites": {"C1": {"Vzz_1e21_V_per_m2": 3.25, "asymmetry": 0.46}, "C2": {"Vzz_1e21_V_per_m2": 3.23, "asymmetry": 0.81}, "C3": {"Vzz_1e21_V_per_m2": 2.49, "asymmetry": 0.79}, "C4": {"Vzz_1e21_V_per_m2": 5.61, "asymmetry": 0.1}, "H1": {"Vzz_1e21_V_per_m2": 3.42, "asymmetry": 0.14, "isotope": "2H", "quadrupole_coupling_size_MHz": 0.236, "highest_NQR_line_MHz": 0.185}, "H2": {"Vzz_1e21_V_per_m2": 2.72, "asymmetry": 0.1, "isotope": "2H", "quadrupole_coupling_size_MHz": 0.188, "highest_NQR_line_MHz": 0.146}, "H3": {"Vzz_1e21_V_per_m2": 3.02, "asymmetry": 0.15, "isotope": "2H", "quadrupole_coupling_size_MHz": 0.208, "highest_NQR_line_MHz": 0.164}, "H4": {"Vzz_1e21_V_per_m2": 2.98, "asymmetry": 0.18, "isotope": "2H", "quadrupole_coupling_size_MHz": 0.206, "highest_NQR_line_MHz": 0.164}, "H5": {"Vzz_1e21_V_per_m2": 2.67, "asymmetry": 0.1, "isotope": "2H", "quadrupole_coupling_size_MHz": 0.185, "highest_NQR_line_MHz": 0.143}, "H6": {"Vzz_1e21_V_per_m2": 2.67, "asymmetry": 0.09, "isotope": "2H", "quadrupole_coupling_size_MHz": 0.184, "highest_NQR_line_MHz": 0.142}, "O1": {"Vzz_1e21_V_per_m2": -14.8, "asymmetry": 0.06, "isotope": "17O", "quadrupole_coupling_size_MHz": 9.16, "highest_NQR_line_MHz": 2.75}, "O2": {"Vzz_1e21_V_per_m2": -15.5, "asymmetry": 0.06, "isotope": "17O", "quadrupole_coupling_size_MHz": 9.62, "highest_NQR_line_MHz": 2.88}, "O3": {"Vzz_1e21_V_per_m2": 14.9, "asymmetry": 0.28, "isotope": "17O", "quadrupole_coupling_size_MHz": 9.22, "highest_NQR_line_MHz": 2.73}, "O4": {"Vzz_1e21_V_per_m2": -12.4, "asymmetry": 0.81, "isotope": "17O", "quadrupole_coupling_size_MHz": 7.69, "highest_NQR_line_MHz": 2.1}, "N1": {"Vzz_1e21_V_per_m2": -6.15, "asymmetry": 0.5, "Vzz_axis": "at 89° to the line to its nearest atom, an H", "isotope": "14N", "quadrupole_coupling_size_MHz": 3.04, "highest_NQR_line_MHz": 2.66}, "N2": {"Vzz_1e21_V_per_m2": -6.14, "asymmetry": 0.46, "Vzz_axis": "at 89° to the line to its nearest atom, an H", "isotope": "14N", "quadrupole_coupling_size_MHz": 3.04, "highest_NQR_line_MHz": 2.63}}}, "ground_state": {"method": "r²SCAN+rVV10", "program": "dft", "energy_above_hull_meV_per_atom": 151, "magnetic_order": "none"}, "notes_on_the_results": {"notes": ["By Löwdin's projections, N1's p orbital along the axis of Vzz holds 1.56 electrons, and the two across it 1.25 each on average; N2's p orbital along the axis of Vzz holds 1.62 electrons, and the two across it 1.30 each on average. These counts move charge from anions to cations, so they compare only between sites with like neighbours, and to about 0.03 electron. In our tests such counts followed large changes of a gradient, but not always those of about 10%.", "Where the asymmetry is near 1, Vzz's sign and axis say little.", "The remaining notes are on the crystal's structure and ground state.", "Its volume ends 6% smaller than in the measured structure from which it began. The calculation leaves out thermal and zero-point expansion."]}, "run_times": {"this_property": ["r²SCAN+rVV10 single point with electric field gradients (32 atoms, 140 k-points): 11 s on 16 vCPUs (AMD EPYC).", "r²SCAN+rVV10 single point (32 atoms, 140 k-points): 11 s on 16 vCPUs (AMD EPYC).", "Together these used 5.9 vCPU-minutes."]}}